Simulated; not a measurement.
{"formula": "La3Pd4", "space_group": "Cmcm", "property": "orbital make-up of the electronic states", "method": {"name": "r²SCAN, with Löwdin's projections of the states", "program": "our DFT code", "known_error": "In our tests on 61 crystals, our DFT code and VASP agreed within 0.05 eV on a centre and 1 point on a share nine times in ten, but another choice of orbitals often changes a share by 10 to 60% of itself, and typically moves a centre by 0.1 eV, or by 0.3 for an early metal's d and 0.7 for a metal's p."}, "notes": ["Our DFT code projects the states on free atoms' orbitals, made orthogonal by Löwdin's method, and our own script averages over energy, so counts and shares are approximate.", "A shell's centre is the mean energy of the middle 80% of its filled states, over all its element's atoms, and its marks are the means around their 10% and 90% points. Its count includes its share of the bonds, so a formally empty shell has one too.", "Energies are from the Fermi level, and states are counted down to −12 eV, or −17 for La 5d. A shell may have gaps between its marks, so its centre is a mean and needn't be a level. Weight in a distant band can pull a mark far out, and the centre too.", "Densities of states are of both spins, and are converged to about 5%, except beside narrow peaks and in dips. Those at the Fermi level are averaged over about 0.1 eV, so beside a steep edge they take in its tail.", "The rest of the states lies in shells that aren't named, such as most elements' outer s, or in no orbital, as between the atoms. Most metals' empty p shells aren't projected on, so their neighbours' counts and shares take in part of that weight.", "The d shell of La is wide enough to take in part of the neighbours' states, so its weight in the filled states and at the Fermi level can be too high.", "The f shell of La is empty in the free atom, so its count is mixed in from other states, and its weight in the filled states and at the Fermi level depends much on the projection."], "values": {"filled_shells": {"La 5d": {"electrons_per_atom": 2.1, "centre_eV": -2.23, "lower_mark_eV": -4.1, "upper_mark_eV": -0.2}, "La 4f": {"electrons_per_atom": 0.2, "centre_eV": -2.37, "lower_mark_eV": -3.8, "upper_mark_eV": -0.3}, "Pd 4d": {"electrons_per_atom": 9.2, "centre_eV": -3.15, "lower_mark_eV": -4.1, "upper_mark_eV": -2.0}}, "states_at_the_fermi_level_per_eV_per_atom": 0.64, "mean_states_per_eV_per_atom_in_ranges_from_the_fermi_level": {"−1.5 to 0 eV": 0.5, "−0.3 to 0 eV": 0.65, "0 to 0.3 eV": 0.58, "0 to 1.5 eV": 0.79}, "shares_at_the_fermi_level_percent": {"La 5d": 61, "Pd 4d": 10, "La 4f": 5, "the rest": 23}, "states_at_the_fermi_level_per_eV_per_atom_of_its_element": {"La 5d": 0.91, "La 4f": 0.076, "Pd 4d": 0.12}}, "structure": {"cell": {"a": 4.091, "b": 10.714, "c": 15.197}, "sites": [["La", "4c", 0, 0.0689, 0.25], ["La", "8f", 0, 0.341, 0.0945], ["Pd", "4a", 0, 0, 0], ["Pd", "4c", 0, 0.7922, 0.25], ["Pd", "8f", 0, 0.377, 0.6043]], "relaxed_in": "r²SCAN", "starting_structure": "a calculated one from the Alexandria database"}, "ground_state": {"method": "r²SCAN", "program": "our DFT code", "energy_above_hull_meV_per_atom": 22, "magnetic_order": "none"}, "notes_on_the_results": {"notes": ["Within 1.5 eV of the Fermi level the density of states, per eV and atom and averaged over about 0.1 eV, is highest (1.37) at the upper end of that range. Within 1.5 eV of the Fermi level it is lowest (0.34) at −0.70 eV.", "The remaining notes are on the crystal's structure and ground state.", "Another structure of this formula, one from the Materials Project in space group R-3, lies 13 meV per atom below the crystal."]}, "run_times": {"this_property": ["Our DFT code, r²SCAN single point with density of states (14 atoms, 243 k-points, 1,445-point k-mesh for the density of states): 56 s on 16 vCPUs (AMD EPYC)."]}}